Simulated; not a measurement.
{"formula": "KCaF3", "space_group": "Pnma", "property": "Seebeck coefficient against doping and temperature", "of": {"carriers": "electrons"}, "method": {"name": "Boltzmann equation at a constant relaxation time, on HSE06's bands with spin–orbit coupling, as our own script fitted them to its levels and r²SCAN's", "program": "The DFT code and BoltzTraP2 26.3.1", "known_error": "In our only tests with gaps over 1 eV in r²SCAN, on three oxides and TiCoSb, whose gaps reach 2.2 eV, it fell short of all 14 measured coefficients, typically by a third. Our checks add no k-points between the lines that a note describes, so a value can occasionally be off by several times what they show, above all where many bands cross near an edge, as in a supercell."}, "notes": ["Each mass is that of one parabolic band with as many electrons and the same conductivity or Seebeck coefficient.", "The values without an axis are for grains of all orientations side by side.", "While one sign of carrier conducts, the coefficient depends on how the relaxation time changes with energy, and not on its length. The second set of values has scattering in proportion to the density of states, which in doped crystals missed measurements by more, nearly always falling short, and sometimes had the wrong sign.", "The highest power factor is sought among the dopings of 10¹⁷ to 10²¹ per cm³ that give the coefficient the carriers' own sign, and leave the Fermi level within 0.5 eV of the gap.", "Doping only moves the Fermi level in the static crystal's bands, which is crude at 10²¹ per cm³. Phonon drag and polarons are left out, and whether the crystal can be so doped or so heated isn't calculated.", "The remaining notes are on the crystal's structure and ground state.", "The gap of a halide in r²SCAN is typically 25 to 35% too narrow, by our tests."], "caution": "The crystal's structure or ground state is in some doubt; see the notes after the results.", "structure": {"cell": {"a": 6.227, "b": 8.693, "c": 6.114}, "sites": [["K", "4c", 0.0423, 0.25, 0.489], ["Ca", "4a", 0, 0, 0], ["F", "4c", 0.4718, 0.25, 0.5835], ["F", "8d", 0.2098, 0.5445, 0.7083]], "relaxed_in": "r²SCAN", "starting_structure": "a calculated one from the Materials Project"}, "values": {"net_doping_per_cm3": [1e+18, 1e+19, 1e+20, 1e+21], "seebeck_coefficient_microvolt_per_K": {"300 K": [-418, -227, -76, null], "600 K": [-509, -313, -135, null], "900 K": [-562, -365, -178, null]}, "seebeck_coefficient_with_scattering_by_density_of_states_microvolt_per_K": {"300 K": [-373, -186, -53, null], "600 K": [-463, -269, -100, null], "900 K": [-515, -319, -138, null]}, "seebeck_coefficient_by_axis_microvolt_per_K": {"a": {"300 K": [-418, -227, -76, null], "600 K": [-509, -313, -135, null], "900 K": [-562, -365, -178, null]}, "b": {"300 K": [null, null, -76, null], "600 K": [null, null, -135, null], "900 K": [-562, -365, -178, null]}, "c": {"300 K": [-418, -227, -76, null], "600 K": [-509, -313, -135, null], "900 K": [-562, -365, -178, null]}}, "conductivity_over_relaxation_time_1e18_per_ohm_m_s": {"300 K": [0.05, 0.5, 4.9, null], "600 K": [0.049, 0.49, 4.8, null], "900 K": [0.048, 0.48, 4.8, null]}, "conductivity_over_relaxation_time_by_axis_1e18_per_ohm_m_s": {"a": {"300 K": [0.05, 0.5, 4.9, null], "600 K": [0.049, 0.49, 4.8, null], "900 K": [0.048, 0.48, 4.8, null]}, "b": {"300 K": [null, null, 4.9, null], "600 K": [null, null, 4.8, null], "900 K": [0.048, 0.48, 4.8, null]}, "c": {"300 K": [0.05, 0.49, 4.8, null], "600 K": [0.049, 0.49, 4.8, null], "900 K": [0.048, 0.48, 4.8, null]}}, "fermi_level_above_the_conduction_band_bottom_eV": {"300 K": [-0.06, 0.01, 0.13, null], "600 K": [-0.18, -0.05, 0.12, null], "900 K": [-0.31, -0.13, 0.09, null]}, "conductivity_mass_in_electron_masses": {"300 K": [0.57, 0.57, 0.58, null], "600 K": [0.57, 0.58, 0.58, null], "900 K": [0.58, 0.58, 0.59, null]}, "seebeck_mass_in_electron_masses": {"300 K": [0.56, 0.56, 0.57, null], "600 K": [0.56, 0.56, 0.57, null], "900 K": [0.57, 0.57, 0.57, null]}, "highest_power_factor_over_relaxation_time_1e10_W_per_m_K2_s": {"300 K": 3.1, "600 K": 8.8, "900 K": 16}, "doping_at_that_power_factor_per_cm3": {"300 K": 4e+19, "600 K": 1e+20, "900 K": 2e+20}, "seebeck_coefficient_at_that_power_factor_microvolt_per_K": {"300 K": -132, "600 K": -132, "900 K": -133}, "gap_of_these_bands_eV": 8.97}, "ground_state": {"method": "r²SCAN", "program": "dft", "energy_above_hull_meV_per_atom": 1, "magnetic_order": "none"}, "notes_on_the_results": {"notes": ["The bands are r²SCAN's, corrected by a fit to HSE06's own levels at 37 k-points. Near the edges the fit misses a point that is left out of it by about 1 meV, on average.", "The bands have a gap of 8.97 eV, against a gap of 7.66 eV in r²SCAN with spin–orbit coupling.", "Within 0.3 eV of their bottom, the conduction bands have minima at Γ (one valley).", "The sums count the calculated bands' states within 1.2 eV of the band edges, with BoltzTraP2's limit on the Fermi function's argument (fd._FD_XMAX) set to 60. For the second set, our script finds the mean squared velocity at each energy in bins of 0.005 meV, on up to eight randomly shifted k-meshes.", "BoltzTraP2 interpolated the bands from 464 k-points that symmetry leaves distinct, and misses further points near the edges by about 2 meV. The crystal's lattice planes lie up to 8.7 Å apart, so each k-point near a band edge was put on a line of 12 across the zone, at right angles to those planes. As a check, the sums were repeated with lines of half as many, and with a Fourier series that is smoother from one line to the next, each time with other random shifts. That changes the given tables of Seebeck coefficients and conductivities by 5% or less, with a coefficient's size taken as at least 86 μV/K and at most 500. Any that it changes by over 5%, or doesn't give, is null, as is an axis's coefficient wherever its conductivity is. So is any mass or power factor that rests on one, or itself changes by over 10%, or whose best doping isn't settled.", "A Seebeck coefficient is also null where the Fermi level would lie over 0.5 eV beyond the gap, which wasn't calculated.", "The remaining notes are on the crystal's structure and ground state.", "The crystal's relaxation began in space group P2_1/m with 20 atoms in the primitive cell, and ended within 0.03 Å of the higher symmetry of space group Pnma.", "Learned potentials relaxed some other structures of this formula and put them higher, and DFT didn't calculate them, so one may still be lower."]}, "run_times": {"this_property": ["r²SCAN+SOC single point with band energies, 4 runs (20 atoms, 36 k-points): from 12 s (bands at 7 k-points) to 54 s (bands at 91 k-points) on 16 vCPUs (AMD EPYC), summing to 2.1 min.", "Gaussian-process model of a hybrid's correction to the bands, 3 runs: 1 to 2 s each on 4 vCPUs (AMD EPYC), summing to 4 s.", "HSE06+SOC single point with band energies, 2 runs (20 atoms, 12 k-points, light settings): 79 s (bands at 12 k-points) and 82 s (bands at 18 k-points) on 32 vCPUs (AMD EPYC).", "r²SCAN+SOC single point with band energies, 4 runs (20 atoms, 36 k-points): from 35 s to 1.9 min (both of those: bands at 82 k-points) on 16 vCPUs (Intel Xeon), summing to 5.7 min.", "BoltzTraP2, band interpolation and Boltzmann transport, 3 runs (20 atoms, 38 bands): from 46 s (315 irreducible k-points) to 55 s (464 irreducible k-points) on 4 vCPUs (AMD EPYC), summing to 2.5 min.", "BoltzTraP2, band interpolation and search for valleys (20 atoms, 38 bands, 141 irreducible k-points): 5 s on 4 vCPUs (AMD EPYC).", "Together these used 3.7 vCPU-hours."]}}